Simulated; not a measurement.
{"formula": "ZrO2", "space_group": "Pnma", "property": "lattice thermal conductivity", "of": {"temperature_K": 600}, "method": {"name": "the phonons' Boltzmann equation with three-phonon, four-phonon and isotope scattering, and wave-like tunnelling between branches, on forces from r²SCAN", "program": "The DFT code, phono3py 4.13 and FourPhonon 1.3, with our own scripts for the force constants", "known_error": "In our test of r²SCAN near 300 K on 44 crystals that are bonded in three dimensions, it lay typically 13% above single crystals' measured values and 50% above polycrystals', and one in ten was off by a factor of 2."}, "notes": ["The conductivity is a mean over directions, for the perfect lattice as it is at 0 K, whether or not that survives to this temperature.", "The force constants were fitted to the forces in 118 randomly displaced supercells, with Born charges found by perturbation theory with r²SCAN.", "The strongest bonds set the cubic forces' share, which says little of a loosely held atom.", "The carriers' medians are weighted by the heat that each mode carries, and that of the free path needn't be the product of the other two. These medians follow whichever modes still carry the heat, so more scattering can raise them.", "Branches are counted from the lowest at each wavevector.", "The phonons' mesh has 819 wavevectors, and a listed mode's share of the heat is that of all its equivalent wavevectors together. The modes nearest Γ also stand for the longer waves that the mesh misses, so their shares, and those of the lowest frequencies, depend on the mesh.", "Tunnelling between branches is in the conductivity, and is left out of the shares of the heat and of the medians.", "An element's sites are numbered in the order in which the structure lists them.", "Wavevectors q are in the reciprocal axes of the conventional cell.", "The remaining notes are on the crystal's structure and ground state.", "A real form can lie above another if it is made at high pressure or temperature. DFT can also misrank two forms, as r²SCAN puts rutile above anatase, and hcp Co above bcc.", "The gap in r²SCAN is typically 20 to 30% too narrow, by our tests."], "values": {"conductivity_W_per_m_K": 7.3, "conductivity_by_axis_W_per_m_K": {"a": 5.8, "b": 8.2, "c": 7.7}, "isotopically_pure_conductivity_W_per_m_K": 7.3, "conductivity_in_100_nm_grains_W_per_m_K": 5.3, "conductivity_by_axis_within_one_100_nm_grain_W_per_m_K": {"a": 4.2, "b": 6.3, "c": 5.6}, "frequency_below_which_heat_is_carried_in_100_nm_grains_cm-1": {"50%": 109, "90%": 366}, "percent_of_heat_by_the_lowest_three_branches_in_100_nm_grains": 61, "lattice_thermal_diffusivity_mm2_per_s": 2.3, "isochoric_heat_capacity_MJ_per_m3_K": 3.2, "heat_carriers": {"median_free_path_nm": 23, "median_speed_km_per_s": 3.8, "median_lifetime_ps": 5.8, "percent_of_heat_capacity_that_carries_half_the_heat": 0.95}, "frequency_below_which_heat_is_carried_cm-1": {"50%": 85, "90%": 274}, "percent_of_heat_by_frequency_cm-1": {"0 to 50": 24, "50 to 100": 34, "100 to 150": 21, "150 to 200": 6, "200 to 250": 4, "250 to 300": 2, "300 to 350": 1, "350 to 400": 3, "400 to 450": 2, "over 450": 3}, "percent_of_heat_by_branch": {"1": 22, "2": 27, "3": 22, "4": 5, "5": 4, "6": 1, "7 to 36": 18}, "modes_that_carry_the_most_heat": [{"branch": 3, "at": "q = (0, 0, 1/9)", "equivalent_wavevectors": 2, "frequency_cm-1": 50, "speed_km_per_s": 7.2, "lifetime_ps": 34, "percent_of_heat": 3.4}, {"branch": 2, "at": "q = (1/7, 1/13, 1/9)", "equivalent_wavevectors": 8, "frequency_cm-1": 51, "speed_km_per_s": 4.4, "lifetime_ps": 23, "percent_of_heat": 2.7}, {"branch": 2, "at": "q = (0, 1/13, 1/9)", "equivalent_wavevectors": 4, "frequency_cm-1": 45, "speed_km_per_s": 4.4, "lifetime_ps": 32, "percent_of_heat": 2.1}, {"branch": 2, "at": "q = (1/7, 0, 0)", "equivalent_wavevectors": 2, "frequency_cm-1": 29, "speed_km_per_s": 4.6, "lifetime_ps": 57, "percent_of_heat": 2.1}, {"branch": 3, "at": "q = (1/7, 1/13, 0)", "equivalent_wavevectors": 4, "frequency_cm-1": 73, "speed_km_per_s": 7.2, "lifetime_ps": 11, "percent_of_heat": 2.0}, {"branch": 3, "at": "q = (1/7, 0, 0)", "equivalent_wavevectors": 2, "frequency_cm-1": 42, "speed_km_per_s": 6.6, "lifetime_ps": 26, "percent_of_heat": 1.9}, {"branch": 3, "at": "q = (0, 1/13, 0)", "equivalent_wavevectors": 2, "frequency_cm-1": 54, "speed_km_per_s": 7.1, "lifetime_ps": 17, "percent_of_heat": 1.9}, {"branch": 1, "at": "q = (1/7, 0, 1/9)", "equivalent_wavevectors": 4, "frequency_cm-1": 35, "speed_km_per_s": 3.8, "lifetime_ps": 40, "percent_of_heat": 1.9}], "heat_capacity_weighted_anharmonic_linewidth_percent_of_frequency": 3.6, "cubic_forces_at_classical_thermal_displacements_percent_of_harmonic": 18, "four_phonon_percent_of_heat_carrying_phonons_scattering": 6, "tunnelling_percent_of_conductivity": 8}, "structure": {"cell": {"a": 7.677, "b": 3.446, "c": 5.418}, "sites": [["Zr", "4c", 0.1693, 0.25, 0.1446], ["O", "4c", 0.3565, 0.25, 0.8703], ["O", "4c", 0.3901, 0.25, 0.392]], "relaxed_in": "r²SCAN", "starting_structure": "a calculated one from the Alexandria database"}, "ground_state": {"method": "r²SCAN", "program": "dft", "energy_above_hull_meV_per_atom": 27, "magnetic_order": "none"}, "notes_on_the_results": {"notes": ["The conductivity would be 6% higher without four-phonon scattering, and unchanged in the relaxation-time approximation.", "Our own correction for the longest sound waves, which phono3py's mesh samples poorly, gives 12% of the conductivity.", "The grains' walls are taken to scatter every phonon. The conductivity in grains includes 0.61 W/(m K) of tunnelling, which was calculated again with the walls' scattering added to the modes' widths. The values by axis within one grain include tunnelling.", "Tunnelling isn't calculated again for the mean values without four-phonon scattering and with one isotope of each element, but is held at 0.61 W/(m K).", "By the fitted force constants, the lowest optical mode at Γ is 101 cm⁻¹, moving the atoms mostly along c, with 81% of its kinetic energy on Zr and 19% on O (13% on O1); and the lowest mode of the waves that double the cell, at q = (1/2, 0, 0), is 66 cm⁻¹, moving the atoms mostly along c, with 73% of its kinetic energy on Zr and 27% on O (15% on O1 and 12% on O2). A mode can be low because its atoms are heavy, so these shares needn't show which atom is held most loosely.", "A separate calculation of its harmonic spectrum, by frozen waves, found no imaginary mode at its own wavevectors.", "The remaining notes are on the crystal's structure and ground state.", "The crystal lies 27 meV per atom above another structure of this formula, a measured one (COD 2300296) in space group P2_1/c."]}, "run_times": {"this_property": ["Drawing of randomly displaced supercells: 2 s on 4 vCPUs (AMD EPYC).", "r²SCAN single point, 78 runs: from 10 s (48 atoms, 4 k-points) to 27 s (60 atoms, 6 k-points) on 4 vCPUs (AMD EPYC), summing to 21 min.", "r²SCAN single point, 44 runs (60 atoms): from 7 s (2×2×2 k-mesh) to 14 s (8 k-points) on 16 vCPUs (AMD EPYC), summing to 7.0 min.", "r²SCAN DFPT permittivity and Born charges with their ground state (12 atoms, 60 k-points, further k-points of its own for the field's response): 9 s on 16 vCPUs (AMD EPYC).", "phono3py and FourPhonon, phonon Boltzmann transport with three-phonon scattering and randomly sampled four-phonon processes, after a fit of force constants to given forces (12 atoms, 819 three-phonon q-points): 3.4 min on 16 vCPUs (AMD EPYC).", "Together these used 4.2 vCPU-hours."]}}